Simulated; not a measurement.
{"formula": "C20H24N4O8", "space_group": "P-1", "property": "effective masses", "method": {"name": "r²SCAN+rVV10 without spin–orbit coupling or phonons, as the bare bands' conductivity masses, averaged over each edge's carriers at 300 K", "program": "The DFT code and BoltzTraP2 26.3.1"}, "notes": ["A carrier's mass is the harmonic mean over directions.", "The distance to the next band is the least at one k-point, among the states within 0.1 eV of the edge.", "A density-of-states mass gives the effective density of states at 300 K, and can lie under the conductivity mass where a band isn't parabolic.", "Values are capped at 50 mₑ. A heavier mass is only rough, and the interpolation's noise can make it far too light.", "Coordinates of k are in the reciprocal axes of the conventional cell."], "caution": "The crystal's structure or ground state is in some doubt; see the notes after the results.", "values": {"electron_mass_mₑ": 14, "electron_masses_by_direction_mₑ": {"along a": 4.8, "at 17° from the normal to the ab plane": "over 50", "at 17° from b": "over 50"}, "electron_density_of_states_mass_mₑ": 9.1, "effective_density_of_conduction_states_at_300_K_per_cm3": 6.9e+20, "conduction_bottom_at": "Γ", "distance_to_the_next_conduction_band_eV": 0.41, "hole_mass_mₑ": 3.3, "hole_masses_by_direction_mₑ": {"at 2° from a": 1.4, "at 2° from c": 5.7, "normal to the ac plane": "over 50"}, "hole_density_of_states_mass_mₑ": 4.1, "effective_density_of_valence_states_at_300_K_per_cm3": 2.1e+20, "valence_top_at": "zone-boundary point k = (0.5, 0, 0)", "distance_to_the_next_valence_band_eV": 0.24}, "structure": {"cell": {"a": 3.851, "b": 9.318, "c": 13.91, "alpha": 93.47, "beta": 93.93, "gamma": 92.38}, "sites": [["C", "2i", 0.0047, 0.3973, 0.1649], ["C", "2i", 0.0741, 0.0194, 0.5439], ["C", "2i", 0.0939, 0.2767, 0.2168], ["C", "2i", 0.1339, 0.5291, 0.2035], ["C", "2i", 0.1725, 0.172, 0.5762], ["C", "2i", 0.2069, 0.6197, 0.9295], ["C", "2i", 0.3105, 0.2897, 0.2992], ["C", "2i", 0.436, 0.0848, 0.8778], ["C", "2i", 0.4442, 0.0075, 0.0442], ["C", "2i", 0.448, 0.4272, 0.3342], ["H", "2i", -0.0118, 0.1706, 0.1909], ["H", "2i", 0.0742, 0.6295, 0.1718], ["H", "2i", 0.0587, 0.6712, 0.9854], ["H", "2i", 0.1336, 0.9379, 0.5944], ["H", "2i", 0.2407, 0.4474, 0.5656], ["H", "2i", 0.2405, 0.6346, 0.5531], ["H", "2i", 0.2836, 0.5156, 0.9529], ["H", "2i", 0.2643, 0.0901, 0.0614], ["H", "2i", 0.381, 0.1973, 0.3385], ["H", "2i", 0.4416, 0.6877, 0.925], ["H", "2i", 0.452, 0.6433, 0.3105], ["H", "2i", 0.4376, 0.0963, 0.7384], ["O", "2i", 0.0835, 0.2703, 0.5237], ["O", "2i", 0.2726, 0.1926, 0.8917], ["O", "2i", 0.3516, 0.194, 0.6568], ["O", "2i", 0.5239, 0.0339, 0.7924], ["N", "2i", 0.3265, 0.5502, 0.5896], ["N", "2i", 0.3443, 0.5417, 0.286]], "relaxed_in": "r²SCAN+rVV10", "starting_structure": "a measured one from the Crystallography Open Database"}, "ground_state": {"method": "r²SCAN+rVV10", "program": "dft", "energy_above_hull_meV_per_atom": 167, "magnetic_order": "none"}, "notes_on_the_results": {"notes": ["Electrons, whose edge lies at Γ: 4.75 mₑ along a, 1300 at 17° from the normal to the ab plane and 1600 at 17° from b, with a harmonic mean of 14.2. Their density-of-states mass, with all bands and valleys, is 9.10 mₑ. At the edge's own wavevector, the next band lies 0.47 eV higher. Among the states within 0.1 eV of the edge, that vertical distance falls to about 0.41 eV.", "Holes, whose edge lies at the zone-boundary point k = (0.5, 0, 0): 1.38 mₑ at 2° from a, 5.74 at 2° from c and 990 normal to the ac plane, with a harmonic mean of 3.33. Their density-of-states mass, with all bands and valleys, is 4.13 mₑ. At the edge's own wavevector, the next band lies 0.33 eV lower. Among the states within 0.1 eV of the edge, that vertical distance falls to about 0.24 eV.", "The remaining notes are on the crystal's structure and ground state.", "Its volume ends 5% smaller than in the measured structure from which it began. The calculation leaves out thermal and zero-point expansion.", "In our tests on crystals of molecules, so narrow a gap in r²SCAN+rVV10 was typically 25 to 40% narrower than HSE06's, which may itself be too narrow."], "on_the_method": {"known_error": "We have no test on crystals of molecules or on bands as narrow as its electrons' and holes', whose masses depend strongly on the functional, and whose real carriers often hop as small polarons."}}, "run_times": {"this_property": ["r²SCAN+rVV10 single point with band energies, 5 runs (56 atoms, 20 k-points): from 13 s (bands at 1 k-point) to 55 s (bands at 292 k-points) on 16 vCPUs (Intel Xeon), summing to 3.2 min.", "BoltzTraP2, band interpolation and Boltzmann transport (56 atoms, 4 bands, 319 irreducible k-points): 3 s on 4 vCPUs (Intel Xeon).", "Together these used 52 vCPU-minutes."]}}